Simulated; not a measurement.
{"formula": "CoScF5", "space_group": "C2/c", "property": "orbital make-up of the electronic states", "method": {"name": "r²SCAN+U (U = 2.3 eV on Co), with Löwdin's projections of the states", "program": "our DFT code", "known_error": "In our tests on eleven compounds of Cr to Ni, VASP's U, which acts on other orbitals than our DFT code's, gave the d states 1 to 9 points more of the valence edge, in one made the lowest empty state another band's, and moved the d states' centre up by up to 0.4 eV and the anion's p down by up to 0.6 in the five where those were compared, while another choice of orbitals often changes a share by 10 to 60% of itself."}, "notes": ["Our DFT code projects the states on free atoms' orbitals, made orthogonal by Löwdin's method, and our own script averages over energy, so counts and shares are approximate.", "A shell's centre is the mean energy of the middle 80% of its filled states, over all its element's atoms, and its marks are the means around their 10% and 90% points. Its count includes its share of the bonds, so a formally empty shell has one too.", "What a shell has below the lowest energy that is counted, as in the 2s bands of N, O and F, is left out, so its count can be short.", "Energies are from the valence-band top, and states are counted down to −12 eV. A shell may have gaps between its marks, so its centre is a mean and needn't be a level. Weight in a distant band can pull a mark far out, and the centre too.", "The U lowers the filled states of the shell that it acts on and raises the empty ones, so these figures depend on its size.", "The shares of the highest filled and the lowest empty state are means over any states that are degenerate with them. Those within 0.3 eV can differ, since a flatter band nearby can outweigh that state.", "The rest of the states lies in shells that aren't named, such as most elements' outer s, or in no orbital, as between the atoms. Most metals' empty p shells aren't projected on, so their neighbours' counts and shares take in part of that weight.", "The d shell of Sc is wide enough to take in part of the neighbours' states, so its weight in the filled states can be too high.", "The remaining notes are on the crystal's structure and ground state.", "In our tests on five chlorides and bromides, the gap in r²SCAN with a U was up to 1.5 eV too narrow. We have tested no fluoride, whose gap may be several eV too narrow.", "r²SCAN+U can choose the wrong magnetic order, or give one to a crystal that really has none."], "caution": "The crystal's structure or ground state is in some doubt; see the notes after the results.", "values": {"filled_shells": {"Co 3d": {"electrons_per_atom": 7.1, "centre_eV": -2.17, "lower_mark_eV": -5.1, "upper_mark_eV": -0.1}, "Sc 3d": {"electrons_per_atom": 1.0, "centre_eV": -4.44, "lower_mark_eV": -5.7, "upper_mark_eV": -2.5}, "F 2p": {"electrons_per_atom": 5.6, "centre_eV": -3.69, "lower_mark_eV": -5.4, "upper_mark_eV": -2.2}}, "shares_within_0.3_eV_of_the_valence_band_top_percent": {"Co 3d": 85, "F 2p": 14, "Sc 3d": 1}, "shares_within_0.3_eV_of_the_conduction_band_bottom_percent": {"Co 3d": 93, "Sc 3d": 4, "F 2p": 2, "the rest": 1}, "shares_of_the_highest_filled_state_percent": {"Co 3d": 83, "F 2p": 17}, "shares_of_the_lowest_empty_state_percent": {"Co 3d": 91, "Sc 3d": 5, "F 2p": 2, "the rest": 2}}, "structure": {"cell": {"a": 8.688, "b": 6.324, "c": 7.676, "beta": 116.09}, "sites": [["Co", "4e", 0, 0.4715, 0.25], ["Sc", "4a", 0, 0, 0], ["F", "4e", 0, 0.1194, 0.25], ["F", "8f", 0.0312, 0.3037, 0.9512], ["F", "8f", 0.2492, 0.4512, 0.361]], "relaxed_in": "r²SCAN+U (U = 2.3 eV on Co)", "starting_structure": "a calculated one from the Alexandria database"}, "ground_state": {"method": "r²SCAN+U", "program": "our DFT code", "energy_above_hull_meV_per_atom": 82, "magnetic_order": "antiferromagnetic"}, "notes_on_the_results": {"notes": ["The remaining notes are on the crystal's structure and ground state.", "The electrons with a U may settle in several states, and this is the lowest that a search found in this cell."]}, "run_times": {"this_property": ["Our DFT code, r²SCAN+U single point with density of states (14 atoms, 6×6×6 k-mesh, 12×12×12 k-mesh for the density of states, spin-polarised): 2.9 min on 16 vCPUs (AMD EPYC)."]}}